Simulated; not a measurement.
{"formula": "Sc2Te3", "space_group": "Fddd", "property": "point defect", "of": {"defect": "Te vacancy", "site": ["Te", "32h", 0.1247, 0.3749, 0.5419]}, "method": {"name": "r²SCAN+rVV10 supercell at one k-point, searched from several starting structures in PBEsol, corrected for its size, and set against HSE06's band edges, with the energies of the states that are stable or nearly so from a larger supercell of 120 atoms", "program": "VASP 6.6.1, with our DFT code for the band edges and the permittivity, and pydefect 0.10.1 for the correction", "known_error": "Seven anion vacancies' levels were 0.6 eV from measured ones on average; formation energies were 0.5 eV off for Schottky and Frenkel pairs, nearly all in halides, and a like calculation of neutral oxygen vacancies was 0.8 eV off; those tests had no larger supercell."}, "notes": ["An element's sites are numbered in the order in which the structure lists them.", "The remaining notes are on the crystal's structure and ground state.", "With spin–orbit coupling a gap in r²SCAN+rVV10 is usually too narrow, so it needn't be nearer the real one than the gap without."], "caution": "Some of these results are doubtful; see the notes after them.", "structure": {"origin_choice": 2, "cell": {"a": 8.255, "b": 11.661, "c": 24.681}, "sites": [["Sc", "16g", 0.125, 0.125, 0.0428], ["Sc", "16g", 0.125, 0.125, 0.3746], ["Te", "16e", 0.378, 0.125, 0.125], ["Te", "32h", 0.1247, 0.3749, 0.5419]], "relaxed_in": "r²SCAN+rVV10", "starting_structure": "a measured one from the Crystallography Open Database"}, "values": {"host_band_gap_eV": 0.6, "stable_charges": [2, 1, 0], "further_charges_may_be_stable": true, "transition_levels": [{"charges": "+2/+1", "above_valence_band_eV": 0.56, "below_conduction_band_eV": 0.04, "kind": "shallow donor"}, {"charges": "+1/0", "above_valence_band_eV": 0.59, "below_conduction_band_eV": 0.01, "kind": "shallow donor"}], "formation_energy_with_fermi_level_at_valence_band_top_eV": {"+2": 1.2, "+1": 1.76, "0": 2.35}, "formation_energy_with_fermi_level_in_mid_gap_eV": 1.8, "growth_for_these_energies": {"favours_the_defect": "most", "chemical_potentials_from_elements_at_0_K_eV": {"Te": -1.26}, "in_equilibrium_with": ["solid Sc₃Te₄ (structure by analogy)"]}, "opposite_growth": {"chemical_potentials_from_elements_at_0_K_eV": {"Te": 0.0}, "in_equilibrium_with": ["elemental Te"], "adds_to_formation_energy_eV": 1.26}}, "ground_state": {"method": "r²SCAN+rVV10", "program": "our DFT code", "energy_above_hull_meV_per_atom": 0, "magnetic_order": "none"}, "notes_on_the_results": {"notes": ["Charges from +2 to 0 were calculated, in a supercell of 60 atoms whose images lie 11.7 Å apart. There, at one mean-value k-point, away from Γ, VASP relaxed twelve defect structures with PBEsol, and then, with r²SCAN+rVV10, the best at each charge that the defect held. A relaxation stops, often at its first step in the second functional, once it is predicted to gain under 4 meV more in the first or 8 meV in the second, and that gain is counted. One that runs out of steps may have up to 50 meV left. The size correction (after Kumagai and Oba) uses a static permittivity of 22 to 23 by axis, from our DFT code's perturbation theory with r²SCAN. That functional gives this crystal a direct gap of only 0.26 eV, so the permittivity is a rough one, from a coarse k-mesh that avoids the points of high symmetry. Each of two sites of Te had its own search through the charges. The numbers here are for the site Te2, on which the defect costs least in r²SCAN+rVV10, to within 0.1 eV, in mid-gap.", "Aligned by the mean electrostatic potential, HSE06's valence-band top lies 0.14 eV below r²SCAN+rVV10's, and its conduction-band bottom 0.22 eV above r²SCAN+rVV10's, whose gap is 0.24 eV with the supercell's settings. Spin–orbit coupling is left out, and may narrow that gap by up to a few tenths of an eV. Unless it is said below, a deep level stays put while those edges move, so its depth changes by that edge's shift.", "With r²SCAN+rVV10, VASP also relaxed the states that are stable or nearly so in a larger supercell, of 120 atoms whose images lie 16.0 Å apart, and corrected them likewise. That changed their energies by +0.02 eV at +2. The results include those changes, while the structures and any other state's energy are the first cell's. Counting from the valence-band top, the first cell alone gave (+2/+1) shallow, about 0.04 eV from the conduction-band bottom by a hydrogen-like model; (+1/0) shallow, under 0.01 eV from the conduction-band bottom by a hydrogen-like model.", "The level (+2/+1) is shallow: no deeper state of its electron was found by a search that began in PBEsol, and a hydrogen-like model with a calculated band mass of 0.36 free-electron masses binds it by roughly 0.04 eV. The level (+1/0) is shallow: no deeper state of its electron was found by a search that began in PBEsol, and a hydrogen-like model with a calculated band mass of 0.36 free-electron masses binds it by under 0.01 eV.", "At a charge of +2, its 4 nearest Sc (at first 2.90 to 2.94 Å away) move about 0.3 Å outwards.", "No run was made at a negative charge, since the search stops where PBEsol shows no level of the defect's own for more electrons, so such a state isn't ruled out.", "The levels on the other site are only for information, and are from r²SCAN+rVV10's energies in the first supercell, counted from HSE06's valence-band top. On Te1 it costs 0.08 eV more in mid-gap, and has (+2/+1) shallow, about 0.04 eV from the conduction-band bottom by a hydrogen-like model; (+1/0) shallow, under 0.01 eV from the conduction-band bottom by a hydrogen-like model.", "Another form of this crystal is 1 meV per atom lower, so this one may be unstable to a distortion that this supercell can't hold.", "The remaining notes are on the crystal's structure and ground state.", "In r²SCAN+rVV10, a gap as narrow as this crystal's is often half the real one, or less."]}, "run_times": {"this_property": ["Our DFT code, r²SCAN single point (20 atoms, 25 k-points): 12 s on 4 vCPUs (AMD EPYC).", "Our DFT code, r²SCAN single point (20 atoms, 96 k-points): 12 s on 16 vCPUs (AMD EPYC).", "Our DFT code, r²SCAN single point with band energies, 2 runs (20 atoms, 48 k-points): 14 s (bands at 18 k-points) and 26 s (bands at 63 k-points) on 16 vCPUs (AMD EPYC).", "Our DFT code, HSE06 single point with band energies, 2 runs (20 atoms, 32 k-points): 2.6 min (bands at 4 k-points) and 3.7 min (bands at 1 k-point) on 32 vCPUs (AMD EPYC).", "Our DFT code, r²SCAN single point with band energies (20 atoms, 32 k-points, bands at 4 k-points): 3 s on one H100 GPU.", "Our DFT code, r²SCAN DFPT permittivity and Born charges with their ground state (20 atoms, 15 k-points): 76 s on one H100 GPU.", "Our DFT code, r²SCAN DFPT Γ-point phonons with their ground state (20 atoms, 15 k-points): 39 min on 16 vCPUs (AMD EPYC).", "pydefect, finite-size charge corrections, 9 runs: 2 to 3 s each on 4 vCPUs, summing to 23 s.", "Its runs, timed or not, include those on the perfect crystal, and any on an element, but not those behind its hull of competing phases."]}}